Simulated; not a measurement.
{"formula": "K2PtRh2Se6", "space_group": "C2/m", "property": "orbital make-up of the electronic states", "method": {"name": "r²SCAN+rVV10, with Löwdin's projections of the states", "program": "our DFT code", "known_error": "In our tests on 61 crystals, our DFT code and VASP agreed within 0.05 eV on a centre and 1 point on a share nine times in ten, but another choice of orbitals often changes a share by 10 to 60% of itself, and typically moves a centre by 0.1 eV, or by 0.3 for an early metal's d and 0.7 for a metal's p."}, "notes": ["Our DFT code projects the states on free atoms' orbitals, made orthogonal by Löwdin's method, and our own script averages over energy, so counts and shares are approximate.", "A shell's centre is the mean energy of the middle 80% of its filled states, over all its element's atoms, and its marks are the means around their 10% and 90% points. Its count includes its share of the bonds, so a formally empty shell has one too.", "Energies are from the valence-band top, and states are counted down to −12 eV, or −17 for K 3p and Se 4p. A shell may have gaps between its marks, so its centre is a mean and needn't be a level. Weight in a distant band can pull a mark far out, and the centre too.", "The shares of the highest filled and the lowest empty state are means over any states that are degenerate with them. Those within 0.3 eV can differ, since a flatter band nearby can outweigh that state.", "The rest of the states lies in shells that aren't named, such as most elements' outer s, or in no orbital, as between the atoms. Most metals' empty p shells aren't projected on, so their neighbours' counts and shares take in part of that weight.", "These states are calculated without spin–orbit coupling, which would split Pt 5d and Se 4p.", "The remaining notes are on the crystal's structure and ground state.", "The gap in r²SCAN+rVV10 is typically 20 to 30% too narrow, by our tests."], "values": {"filled_shells": {"K 3p": {"electrons_per_atom": 6.0, "centre_eV": -14.23, "lower_mark_eV": -14.4, "upper_mark_eV": -13.8}, "Pt 5d": {"electrons_per_atom": 8.4, "centre_eV": -3.68, "lower_mark_eV": -5.2, "upper_mark_eV": -1.4}, "Rh 4d": {"electrons_per_atom": 7.9, "centre_eV": -2.12, "lower_mark_eV": -4.5, "upper_mark_eV": -0.4}, "Se 4p": {"electrons_per_atom": 4.5, "centre_eV": -2.9, "lower_mark_eV": -5.2, "upper_mark_eV": -0.4}}, "shares_within_0.3_eV_of_the_valence_band_top_percent": {"Se 4p": 63, "Rh 4d": 32, "Pt 5d": 3, "the rest": 3}, "shares_within_0.3_eV_of_the_conduction_band_bottom_percent": {"Se 4p": 42, "Rh 4d": 22, "Pt 5d": 17, "the rest": 20}, "shares_of_the_highest_filled_state_percent": {"Se 4p": 57, "Rh 4d": 36, "Pt 5d": 5, "the rest": 2}, "shares_of_the_lowest_empty_state_percent": {"Se 4p": 32, "Rh 4d": 26, "Pt 5d": 15, "the rest": 26}}, "structure": {"cell": {"a": 6.504, "b": 11.274, "c": 7.647, "beta": 106.44}, "sites": [["K", "4g", 0, 0.1668, 0], ["Pt", "2c", 0, 0, 0.5], ["Rh", "4h", 0, 0.3323, 0.5], ["Se", "4i", 0.2797, 0, 0.3266], ["Se", "8j", 0.2258, 0.1663, 0.6718]], "relaxed_in": "r²SCAN+rVV10", "starting_structure": "a calculated one from the Alexandria database"}, "ground_state": {"method": "r²SCAN+rVV10", "program": "our DFT code", "energy_above_hull_meV_per_atom": 9, "magnetic_order": "none"}, "notes_on_the_results": {"notes": ["The highest energy at which K 3p holds most of the states is −13.94 eV, with no empty range between that and the next filled states."]}, "run_times": {"this_property": ["Our DFT code, r²SCAN+rVV10 single point with density of states (11 atoms, 100 k-points, 800-point k-mesh for the density of states): 49 s on 16 vCPUs (Intel Xeon)."]}}